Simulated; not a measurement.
{"formula": "SrNi2Si2", "space_group": "Cmcm", "property": "electric field gradients and quadrupole couplings", "method": {"name": "r²SCAN", "program": "our DFT code", "known_error": "In our tests on 74 crystals, 83 quadrupole couplings of various elements lay typically 10% from the measured ones, and within 25% four times in five, though small ones can be far off."}, "notes": ["The gradients are for atoms at rest. Vzz is the tensor's principal value of largest size. A coupling is the size of eQVzz/h, for the isotope's tabulated quadrupole moment Q (Stone, IAEA, INDC(NDS)-0833, 2021).", "The gradient at Ni is less sure than the known error says. In our repeats of gradients over 0.3 × 10²¹ V/m² that passed our other checks, our DFT code's and VASP's sizes differed by over a quarter at 17 of 48 sites of Ni and 12 of 44 of Ir, against 4% of all others."], "caution": "Some of these results are doubtful; see the notes after them.", "values": {"sites": {"Sr": {"Vzz_1e21_V_per_m2": -6.18, "asymmetry": 0.79, "isotope": "87Sr", "quadrupole_coupling_size_MHz": 45.6, "highest_NQR_line_MHz": 7.2}, "Ni": {"Vzz_1e21_V_per_m2": 2.78, "asymmetry": 0.12, "Vzz_axis": "at 40° to its shortest bond (to Si)", "isotope": "61Ni", "quadrupole_coupling_size_MHz": 10.9, "highest_NQR_line_MHz": 5.46}, "Si": {"Vzz_1e21_V_per_m2": 4.48, "asymmetry": 0.46}}}, "structure": {"cell": {"a": 6.401, "b": 5.305, "c": 10.607}, "sites": [["Sr", "4c", 0, 0.2061, 0.25], ["Ni", "8e", 0.2052, 0, 0], ["Si", "8f", 0, 0.31, 0.573]], "relaxed_in": "r²SCAN", "starting_structure": "a calculated one from the Open Quantum Materials Database"}, "ground_state": {"method": "r²SCAN", "program": "our DFT code", "energy_above_hull_meV_per_atom": 0, "magnetic_order": "none"}, "notes_on_the_results": {"notes": ["Among the atoms of Ni, Vzz lies along 2 different directions.", "By Löwdin's projections, Ni's d orbitals hold 8.90 electrons, and dxy + dx²−y² − (dxz + dyz)/2 − dz² is +0.02, with z along the axis of Vzz. These counts move charge from anions to cations, so they compare only between sites with like neighbours, and to about 0.03 electron. A positive imbalance makes Vzz more positive, but uneven p orbitals, which aren't counted, often outweigh it.", "At Sr and Si, a coarser mesh of k-points may change the gradient by up to a quarter, or by 0.04 × 10²¹ V/m² where it is small."]}, "run_times": {"this_property": ["Our DFT code, r²SCAN single point with electric field gradients, 2 runs (10 atoms): 13 s (1,014 k-points) and 21 s (2,400 k-points) on 16 vCPUs (AMD EPYC).", "Our DFT code, r²SCAN single point (10 atoms, 512 k-points): 29 s on 4 vCPUs (AMD EPYC).", "Together these used 11 vCPU-minutes."]}}